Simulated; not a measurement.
{"formula": "Sr2NiTeO6", "space_group": "C2/m", "property": "altermagnetism and spin splitting", "method": {"name": "r²SCAN+U (U = 2.4 eV on Ni)", "program": "dft", "known_error": "Its classing of a given order agreed with a second analysis for all 137 antiferromagnets in our tests, so it is as sure as the calculated order and structure."}, "notes": ["The values leave out spin–orbit coupling.", "The remaining notes are on the crystal's structure and ground state.", "In our tests on oxides of divalent Mn or Ni, the gap in r²SCAN with a U was mostly too narrow, by up to 1.8 eV.", "r²SCAN+U can choose the wrong magnetic order, or give one to a crystal that really has none."], "values": {"is_altermagnet": false, "largest_spin_moment_within_a_sphere_μB": 1.71}, "structure": {"cell": {"a": 9.681, "b": 5.584, "c": 5.648, "beta": 125.54}, "sites": [["Sr", "4i", 0.2503, 0, 0.7475], ["Ni", "2a", 0, 0, 0], ["Te", "2d", 0, 0.5, 0.5], ["O", "4i", 0.2596, 0, 0.2026], ["O", "8j", 0.0303, 0.258, 0.2915]], "relaxed_in": "r²SCAN+U (U = 2.4 eV on Ni)", "starting_structure": "a calculated one from the Materials Project"}, "ground_state": {"method": "r²SCAN+U", "program": "dft", "energy_above_hull_meV_per_atom": 0, "magnetic_order": "antiferromagnetic"}, "notes_on_the_results": {"notes": ["In the calculated order, spins are opposed in 3/5 of the Ni–Ni pairs at 5.59 Å and in all at 5.65 Å. The real crystal's pattern can be another.", "It isn't an altermagnet, since a translation takes one spin's atoms to the other's, which makes the two spins' bands the same at every k-point. None of the orders that were searched is one."]}}